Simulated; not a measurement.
{"material": "amorphous SiO₂/largely crystalline HfO₂ with an oxide layer of 75% Po and 25% Ga", "family": "dipole layers between amorphous silica and largely crystalline hafnia", "design": {"dopant": "Po", "codopant": "Ga", "share": 25}, "added_cations_1e14_per_cm2": {"Ga": 1.81, "Po": 5.44}, "method": "Learned potentials made this structure. NEP89 quenched the two films, and PET-MAD relaxed them, and then, with every mass set to 25 u, melted the middle of the stack at 5000 K, held it at 3200 K for 4.5 ps, cooled it to 1400 K in 9 ps and then to 100 K, and relaxed it. r²SCAN at 500 eV (PAW, Γ point, dipole correction) then relaxed it for up to 12 steps, towards 0.12 eV/Å. Atoms tagged 0 stayed where the potentials put them, and those tagged 2 moved as one body. The undoped stacks' and crystalline oxides' values were calculated beforehand in the DFT code, with the same PAW files. A threshold shift is the vacuum step of a blank, which is the same stack with a layer of HfO₂, less this stack's.", "check_against_measurements": "This method missed its check: for six elements, differences between mean shifts were 0.32 V off, where 0.25 was allowed and predicting no change gives 0.44. That supports a large change's direction, and not its size. The other quantities are unchecked. No measured shift was compared for Ga. No measured shift was compared for Po.", "limits": "There is no silicon channel, gate metal or fixed charge, and the layer was put at the interface by hand. The potentials have no explicit long-range electrostatics. PET-MAD's energies favour large dipoles more than r²SCAN's do, so it probably exaggerates differences between layers. The slab's free faces can set its gap. The melt's height is fixed by an assumed volume for each oxide, which the added thickness mostly repeats.", "note": "This is one small glass. Its step scatters from glass to glass by 0.6 to 1.2 V, depending on the layer, so only the mean of many is a prediction. A state's shares are as the DFT code divides it among the atoms, and another division would give other shares.", "zero_of_the_shifts": "The blank only adds HfO₂ to HfO₂, which should shift nothing, yet its vacuum step lies 0.26 ± 0.05 V from that of the stack with no layer, for an unknown cause. So the zero of these shifts is unsure by about that much, and those from the blank were mostly more negative than the measured ones.", "threshold_shift_of_all_cells_V": {"mean": -0.705, "standard_error": 0.066, "cells": 123, "mean_from_the_stack_with_no_layer": -0.446}, "r2SCAN": {"vacuum_step_hafnia_less_silica_eV": -1.649, "slab_gap_eV": 2.807, "highest_filled_state_shares": {"O": 0.94, "Si": 0.01, "Hf": 0.03, "Po": 0.02, "Ga": 0.0}, "lowest_empty_state_shares": {"O": 0.48, "Si": 0.03, "Hf": 0.0, "Po": 0.49, "Ga": 0.0}, "threshold_shift_V": 0.673, "largest_force_left_eV_per_angstrom": 0.065, "dopants": {"Ga": {"effective_coordination_number": 3.92, "oxygen_bond_angstrom": 1.844, "share_of_its_oxygens_on_Si": 0.25, "share_of_its_oxygens_on_Hf": 0.62}, "Po": {"effective_coordination_number": 3.74, "oxygen_bond_angstrom": 2.083, "share_of_its_oxygens_on_Si": 0.43, "share_of_its_oxygens_on_Hf": 0.48}}, "Si_O_Si_bridges": 39, "oxygens_on_one_Si": 18, "O_O_bonds": 0}, "structure_from_the_learned_potentials": {"cell_angstrom": [10.5, 10.5, 30.0], "elements": "O O O O O O Si O Si Si Si O O O O O Si Si Si O O O O O O Si Si Si O O O Si O O O O Si O O O O Si O O O O Si Si O O Si Si O O Si O O O O O Si Si Si Si O O O Si O O O Si O O Hf O O Hf O Hf O O O Hf O Hf O O O O Hf O Hf Hf Hf Hf O O O O O O Hf O O O Hf O Hf O O O O Hf O O Hf Hf O O O Hf O O Hf O Hf O O O Hf Hf O O O Hf Hf O O O O Hf O O Po Ga O O O O O Po O O Po O Po Po O O O O O O Po Ga O", "tags": "10111001101101000101001001100010000101111001000010001111001111100101010121112212222122111221211121121122211112112222121221122112211122122111222111111111111111111111111", "positions_angstrom": [[10.495, 4.184, 12.534], [5.072, 6.774, 6.764], [4.615, 5.947, 10.96], [7.765, 7.824, 10.849], [3.678, 4.154, 16.086], [7.881, 7.636, 6.427], [1.552, 8.604, 6.769], [5.582, 9.228, 10.666], [4.33, 4.765, 9.908], [4.148, 9.952, 6.602], [10.478, 9.424, 15.608], [3.149, 3.762, 10.383], [2.979, 3.093, 6.671], [6.103, 2.607, 12.272], [3.766, 5.393, 8.494], [9.77, 1.144, 8.858], [4.413, 2.364, 6.902], [4.123, 9.533, 11.258], [8.202, 1.289, 9.262], [7.869, 2.375, 10.356], [1.189, 4.68, 8.253], [5.832, 3.13, 6.594], [0.252, 9.38, 17.181], [2.469, 7.542, 7.634], [9.342, 5.638, 5.706], [5.308, 4.037, 16.118], [2.666, 5.27, 16.674], [9.357, 4.074, 6.152], [6.7, 7.83, 8.618], [0.802, 9.751, 7.633], [1.15, 6.649, 10.167], [0.252, 5.694, 9.114], [4.373, 0.968, 6.054], [9.897, 6.681, 8.113], [2.63, 5.498, 6.171], [7.71, 10.256, 9.658], [3.447, 0.871, 9.056], [9.012, 10.015, 15.275], [0.445, 9.848, 10.181], [5.528, 0.21, 17.281], [7.395, 7.854, 13.524], [7.42, 2.819, 6.874], [1.883, 1.278, 8.872], [9.221, 9.327, 12.294], [0.444, 3.66, 6.064], [4.423, 2.023, 8.491], [1.805, 4.212, 6.796], [0.62, 0.262, 8.872], [5.694, 2.676, 15.301], [3.784, 10.035, 8.194], [9.432, 7.019, 6.573], [6.34, 7.835, 7.041], [4.081, 9.712, 12.872], [9.762, 4.922, 10.12], [6.938, 8.831, 9.904], [1.686, 2.562, 14.068], [8.34, 2.939, 5.466], [7.462, 1.465, 7.808], [3.141, 8.38, 10.666], [3.69, 0.511, 10.624], [6.845, 3.414, 11.067], [8.434, 7.901, 12.309], [1.91, 7.541, 11.307], [3.541, 6.37, 7.219], [8.438, 3.956, 7.55], [5.785, 3.928, 17.659], [2.795, 9.296, 5.896], [9.369, 5.042, 11.693], [5.598, 9.187, 6.476], [0.416, 0.868, 12.319], [0.24, 7.899, 6.03], [0.163, 9.871, 11.782], [7.663, 3.041, 22.516], [3.464, 3.989, 13.069], [10.331, 5.024, 18.576], [1.03, 5.679, 19.912], [7.662, 10.042, 22.516], [3.824, 1.287, 23.013], [6.428, 0.396, 14.266], [1.159, 6.536, 24.108], [7.706, 1.289, 24.473], [10.191, 6.538, 22.714], [10.19, 3.038, 22.716], [7.815, 3.149, 20.35], [2.454, 4.787, 24.484], [1.159, 3.036, 24.108], [3.627, 9.757, 18.683], [8.811, 6.521, 18.916], [3.663, 0.997, 20.8], [7.706, 4.788, 24.471], [6.414, 3.036, 24.102], [8.498, 8.32, 20.768], [9.076, 4.787, 23.0], [4.881, 1.001, 19.013], [6.624, 7.154, 15.19], [5.278, 8.609, 17.974], [0.013, 1.287, 24.529], [3.816, 2.801, 18.864], [6.046, 9.603, 19.601], [5.267, 1.286, 24.534], [4.663, 8.111, 16.025], [0.28, 1.852, 16.483], [1.16, 10.036, 24.109], [0.012, 4.788, 24.53], [2.413, 6.54, 22.527], [6.51, 1.598, 19.97], [9.845, 1.562, 18.134], [4.772, 6.912, 13.775], [9.939, 8.311, 18.696], [10.189, 10.036, 22.717], [7.836, 4.489, 11.795], [8.826, 3.408, 18.657], [4.937, 10.036, 22.721], [6.413, 6.535, 24.102], [2.454, 1.29, 24.485], [5.266, 8.285, 24.534], [4.835, 4.959, 19.08], [9.076, 1.287, 23.001], [5.981, 5.32, 15.456], [2.411, 3.041, 22.525], [7.664, 6.54, 22.515], [7.525, 6.43, 20.374], [2.376, 6.404, 15.509], [2.454, 8.289, 24.482], [3.826, 8.286, 23.011], [3.445, 8.074, 20.877], [7.73, 10.254, 20.399], [5.266, 4.786, 24.533], [7.706, 8.288, 24.47], [1.221, 0.847, 19.61], [2.412, 9.764, 20.29], [7.218, 0.082, 16.095], [0.012, 8.285, 24.53], [4.937, 3.036, 22.721], [0.25, 8.043, 14.792], [6.413, 10.035, 24.103], [9.077, 8.286, 23.0], [0.927, 8.481, 19.921], [9.009, 10.144, 18.875], [6.407, 4.65, 20.348], [4.938, 6.536, 22.719], [3.824, 4.786, 23.012], [2.411, 10.043, 22.526], [1.167, 4.678, 16.918], [3.244, 8.084, 14.458], [4.012, 5.677, 12.616], [1.019, 10.406, 14.817], [0.025, 6.778, 17.318], [1.136, 8.652, 12.212], [8.148, 1.429, 17.076], [5.809, 3.971, 9.948], [5.007, 1.641, 13.674], [5.833, 6.851, 19.048], [0.635, 3.138, 18.826], [10.399, 6.142, 15.367], [2.405, 6.638, 12.599], [2.129, 2.67, 20.108], [10.458, 1.616, 14.443], [9.393, 6.543, 12.355], [6.996, 8.582, 16.754], [8.902, 1.421, 20.885], [3.372, 5.901, 18.006], [8.878, 4.868, 20.915], [8.412, 6.358, 15.632], [1.876, 3.157, 12.037], [2.453, 6.501, 20.63], [3.637, 5.002, 20.778]]}, "structure_after_r2SCAN": {"cell_angstrom": [10.5, 10.5, 30.0], "elements": "O O O O O O Si O Si Si Si O O O O O Si Si Si O O O O O O Si Si Si O O O Si O O O O Si O O O O Si O O O O Si Si O O Si Si O O Si O O O O O Si Si Si Si O O O Si O O O Si O O Hf O O Hf O Hf O O O Hf O Hf O O O O Hf O Hf Hf Hf Hf O O O O O O Hf O O O Hf O Hf O O O O Hf O O Hf Hf O O O Hf O O Hf O Hf O O O Hf Hf O O O Hf Hf O O O O Hf O O Po Ga O O O O O Po O O Po O Po Po O O O O O O Po Ga O", "tags": "10111001101101000101001001100010000101111001000010001111001111100101010121112212222122111221211121121122211112112222121221122112211122122111222111111111111111111111111", "positions_angstrom": [[10.458, 4.175, 12.555], [5.072, 6.774, 6.764], [4.645, 5.913, 10.94], [7.768, 7.818, 10.832], [3.518, 4.043, 16.009], [7.881, 7.636, 6.427], [1.552, 8.604, 6.769], [5.585, 9.226, 10.672], [4.33, 4.734, 9.89], [4.148, 9.952, 6.602], [10.39, 9.29, 15.525], [3.132, 3.76, 10.398], [2.979, 3.093, 6.671], [6.067, 2.609, 12.246], [3.766, 5.393, 8.494], [9.77, 1.144, 8.858], [4.413, 2.364, 6.902], [4.112, 9.502, 11.239], [8.202, 1.289, 9.262], [7.881, 2.37, 10.363], [1.189, 4.68, 8.253], [5.832, 3.13, 6.594], [0.148, 9.221, 17.1], [2.469, 7.542, 7.634], [9.342, 5.638, 5.706], [5.146, 3.944, 15.978], [2.519, 5.18, 16.574], [9.357, 4.074, 6.152], [6.7, 7.83, 8.618], [0.802, 9.751, 7.633], [1.142, 6.654, 10.138], [0.252, 5.694, 9.114], [4.373, 0.968, 6.054], [9.897, 6.681, 8.113], [2.63, 5.498, 6.171], [7.707, 10.256, 9.66], [3.447, 0.871, 9.056], [8.945, 9.916, 15.19], [0.443, 9.814, 10.158], [5.417, 0.054, 17.159], [7.355, 7.842, 13.495], [7.42, 2.819, 6.874], [1.883, 1.278, 8.872], [9.237, 9.286, 12.292], [0.444, 3.66, 6.064], [4.423, 2.023, 8.491], [1.805, 4.212, 6.796], [0.62, 0.262, 8.872], [5.522, 2.55, 15.22], [3.784, 10.035, 8.194], [9.432, 7.019, 6.573], [6.34, 7.835, 7.041], [4.016, 9.655, 12.85], [9.778, 4.909, 10.126], [6.937, 8.831, 9.899], [1.704, 2.438, 14.043], [8.34, 2.939, 5.466], [7.462, 1.465, 7.808], [3.148, 8.348, 10.622], [3.689, 0.496, 10.625], [6.828, 3.402, 11.047], [8.418, 7.882, 12.299], [1.913, 7.523, 11.268], [3.541, 6.37, 7.219], [8.438, 3.956, 7.55], [5.679, 3.897, 17.501], [2.795, 9.296, 5.896], [9.345, 5.025, 11.688], [5.598, 9.187, 6.476], [0.394, 0.836, 12.286], [0.24, 7.899, 6.03], [0.164, 9.838, 11.757], [7.488, 2.869, 22.384], [3.427, 3.971, 13.074], [10.166, 4.86, 18.466], [0.862, 5.564, 19.776], [7.488, 9.87, 22.385], [3.65, 1.115, 22.881], [6.389, 0.33, 14.16], [0.984, 6.364, 23.976], [7.532, 1.117, 24.341], [10.016, 6.366, 22.582], [10.015, 2.866, 22.584], [7.656, 2.989, 20.228], [2.279, 4.615, 24.352], [0.985, 2.864, 23.977], [3.482, 9.614, 18.563], [8.644, 6.345, 18.795], [3.516, 0.847, 20.674], [7.532, 4.616, 24.34], [6.239, 2.864, 23.971], [8.348, 8.152, 20.629], [8.902, 4.615, 22.869], [4.739, 0.842, 18.88], [6.53, 7.023, 15.083], [5.13, 8.45, 17.873], [-0.162, 1.114, 24.397], [3.712, 2.665, 18.741], [5.896, 9.452, 19.482], [5.092, 1.114, 24.402], [4.504, 8.002, 15.949], [0.22, 1.722, 16.452], [0.985, 9.864, 23.977], [-0.162, 4.616, 24.398], [2.238, 6.368, 22.395], [6.374, 1.434, 19.823], [9.733, 1.418, 18.082], [4.717, 6.935, 13.669], [9.776, 8.147, 18.589], [10.014, 9.864, 22.586], [7.806, 4.493, 11.773], [8.674, 3.245, 18.537], [4.763, 9.864, 22.589], [6.238, 6.363, 23.97], [2.279, 1.118, 24.354], [5.091, 8.113, 24.402], [4.686, 4.805, 18.958], [8.902, 1.115, 22.869], [5.775, 5.201, 15.226], [2.237, 2.869, 22.394], [7.489, 6.368, 22.384], [7.365, 6.266, 20.25], [2.263, 6.308, 15.396], [2.28, 8.117, 24.351], [3.651, 8.114, 22.88], [3.293, 7.91, 20.738], [7.58, 10.095, 20.273], [5.092, 4.614, 24.402], [7.531, 8.116, 24.339], [1.09, 0.707, 19.514], [2.255, 9.612, 20.164], [7.132, -0.065, 15.998], [-0.163, 8.113, 24.399], [4.763, 2.864, 22.589], [0.124, 7.908, 14.701], [6.239, 9.863, 23.971], [8.902, 8.114, 22.869], [0.765, 8.343, 19.804], [8.855, 9.976, 18.752], [6.237, 4.481, 20.225], [4.763, 6.364, 22.588], [3.65, 4.614, 22.881], [2.237, 9.87, 22.395], [1.027, 4.568, 16.817], [3.138, 7.988, 14.377], [4.009, 5.63, 12.574], [0.985, 10.264, 14.772], [-0.171, 6.631, 17.19], [1.163, 8.636, 12.192], [8.063, 1.274, 16.971], [5.803, 3.936, 9.906], [4.966, 1.548, 13.564], [5.687, 6.698, 18.949], [0.501, 3.008, 18.779], [10.269, 6.013, 15.251], [2.379, 6.577, 12.532], [2.028, 2.531, 20.009], [10.474, 1.494, 14.433], [9.37, 6.522, 12.356], [6.883, 8.41, 16.649], [8.76, 1.261, 20.74], [3.221, 5.809, 17.913], [8.718, 4.699, 20.782], [8.277, 6.111, 15.438], [1.841, 3.162, 12.063], [2.294, 6.349, 20.494], [3.441, 4.819, 20.642]]}, "run_times": ["melt and quench of 2 cells with the learned potential PET-MAD, 64 runs (167 atoms): 2,151 to 11,276 s each on 4 vCPUs (AMD EPYC, Intel Xeon).", "r²SCAN relaxation, 127 runs (167 atoms): 520 to 3,984 s each on 16 vCPUs (AMD EPYC, Intel Xeon).", "HSE06 single point, 4 runs (167 atoms): 663 to 1,108 s each on 16 vCPUs (AMD EPYC, Intel Xeon)."]}